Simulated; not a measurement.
{"step": "SiH2CH3* → SiHCH3* + H*", "face": "TiSi(210)", "about": "Part of a network of reactions for the thermal atomic layer deposition of TiSi on itself. The slab was cut from the crystal at rev-vdW-DF2's lattice (a = 6.520, b = 3.632, c = 4.994 Å), and is 8.2 Å thick, with its lowest 56% of atoms held and Si outermost. In rev-vdW-DF2 it had the lowest surface energy of 38 endings of 9 low-index faces that aren't polar, each in its smallest cell, at chemical potentials midway between those of the film's equilibria with its two neighbouring solids. In rev-vdW-DF2's tests of this slab with Cl, CO and an adatom, a finer k-mesh than the energies' moved an energy of adsorption by up to 0.005 eV (0.3%), a wider cell (where the site was the same) by 0.006 eV (0.4%), and more held layers by 0.03 eV (1.6%), where the percentages are of those energies' mean size.", "method": "Plane-wave PAW DFT in our DFT code. rev-vdW-DF2 made the structures and vibrations, from starts that learned potentials proposed, and r²SCAN+rVV10, optB88-vdW and RPBE are single points on those structures. optB88-vdW is close kin to rev-vdW-DF2, so their agreement shows little, and RPBE has no dispersion, so it binds large fragments too weakly. A star marks what is adsorbed. Each fragment is alone in its cell on a clean face, where a film that grows is crowded and rough. Energies are electronic, with no zero-point energy unless they say so. The slab is Ti32Si32, with its lowest 36 atoms held, in a cell of 0.97 nm² by 25 Å, with a dipole correction. Its k-mesh is 2×2 shifted for structures and 3×3 shifted for energies, which are extrapolated from a Gaussian smearing of 0.2 eV. Each energy had a search for lower electronic states. rev-vdW-DF2's also tested for a magnet, and the other methods have spin only where it found one. Wavenumbers are with the slab held still, so by the reduced mass the stretch of a bond to one of its atoms is too low, by up to about half where that atom is much the lighter. Reactants and products are each at their lowest found, and apart, from runs that aren't among those timed here. Atoms count as bonded within 1.22 times the sum of their covalent radii plus 0.1 Å, and hollows of different stacking aren't told apart.", "search": "The learned potential PET-MAD began 18 scans and 40 guesses with the bonds half made, and refined the lowest, which it also tried at 24 other places. Another learned potential climbed from 32 copies of the lowest tops. DFT tried 2 of the lowest paths, and a lower one may exist. Moves between sites and conformers are taken to be faster than the step. One calculator jumped between all these structures, which is the likely cause of any warning on its trajectory's energy.", "known_errors": ["Against 15 barriers of small molecules on Ru, Rh, Ir and NiAl, derived from measurements (three are those of functionals that match molecular beams, one of them RPBE), the mean absolute error was 0.41 eV (46% of the mean size) in rev-vdW-DF2, 0.50 (55%) in r²SCAN+rVV10, 0.35 (39%) in optB88-vdW and 0.16 (18%) in RPBE. On average rev-vdW-DF2 put the 7 from the gas 0.56 eV (77%) too low, the 5 splittings on the surface 0.29 eV (31%) too low and the 3 recombinations 0.28 eV (22%) too high. In rev-vdW-DF2, 29 differences between them of over 0.2 eV (0.87 on average) were 58% off, and 86% had the right sign. So rev-vdW-DF2 missed our pass mark (0.2 eV and 25%, with differences under 50% off and 85% right in sign). RPBE met it. Trends between faces are barely tested. No measured case had a halogen, a precursor or a large ligand, or was on Mo or a silicide.", "A random 162 steps were searched again on PET-MAD alone, about three times as hard and from another seed. In rev-vdW-DF2 its top was over 0.1 eV lower (about 14% of a typical barrier) in 24, and that much higher in 11. Only 10 of the lower ones were converged saddles that lead to the products, and those were at most 0.5 eV lower.", "As a test of the program alone, VASP made r²SCAN+rVV10 single points on the same structures for 1099 steps of smaller fragments without spin. Its barriers differed from our DFT code's by a mean 0.004 eV (0.6% of their mean size), and by at most 0.03."], "outcome": "The top is a saddle that was converged on DFT's forces, with a negative curvature along its mode. DFT relaxations from its two sides gave the structures before and after it. Those could stop at 0.05 eV/Å, so either may be a shelf and no true minimum.", "top_above_the_reactants_eV": {"rev-vdW-DF2": 0.26, "r²SCAN+rVV10": 0.3, "optB88-vdW": 0.29, "RPBE": 0.28, "range": "0.04 eV, 14% of their mean size (0.04 eV without RPBE)"}, "reaction_energy_eV": {"rev-vdW-DF2": 0.13, "r²SCAN+rVV10": 0.16, "optB88-vdW": 0.15, "RPBE": 0.17, "range": "0.04 eV, 26% of their mean size (0.03 eV without RPBE)", "signs": "agree"}, "rates": {"about": "By transition-state theory, at kT/h over the highest in free energy of the top and the two sides, with no tunnelling, diffusion or count of equivalent paths. Where two fragments meet, a constant is per site, and is to be multiplied by both coverages. The adsorbate's atoms vibrate harmonically on a rigid slab, with imaginary modes and those under 50 cm⁻¹ raised to that, which understates the entropy of what is loosely bound.", "°C": [200, 300, 400], "forward": {"rev-vdW-DF2_zero_point_change_to_the_top_eV": -0.08, "rev-vdW-DF2_prefactor_over_the_top_at_300_°C_per_s": "1.1e+13", "log10_rate_constant_per_s": {"rev-vdW-DF2": [11.1, 11.5, 11.8], "r²SCAN+rVV10": [10.6, 11.1, 11.4], "optB88-vdW": [10.7, 11.2, 11.5], "RPBE": [10.8, 11.3, 11.6], "range": [0.5, 0.4, 0.4], "range_without_RPBE": [0.5, 0.4, 0.4]}}, "backward": {"rev-vdW-DF2_zero_point_change_to_the_top_eV": -0.05, "rev-vdW-DF2_prefactor_over_the_top_at_300_°C_per_s": "9.8e+12", "log10_rate_constant_per_s": {"rev-vdW-DF2": [12.0, 12.3, 12.4], "r²SCAN+rVV10": [11.9, 12.2, 12.3], "optB88-vdW": [11.9, 12.2, 12.3], "RPBE": [12.2, 12.4, 12.5], "range": [0.3, 0.2, 0.2], "range_without_RPBE": [0.1, 0.1, 0.1]}}}, "in_rev-vdW-DF2": {"apart": {"SiH2CH3*": "Si to 1 Si and 2 Ti; H to 1 Ti (×2)", "SiHCH3*": "Si to 1 Si and 2 Ti; H to 1 Ti", "H*": "H to 1 Si and 2 Ti"}, "along_the_path": {"before": {"eV_against_the_top_on_the_structures_mesh": -0.25, "parting_Si5–H7_Å": 1.59, "bonded": "Si to 1 Si and 2 Ti; H to 1 Ti (×2)"}, "top": {"eV_against_the_top_on_the_structures_mesh": 0.0, "parting_Si5–H7_Å": 2.0, "bonded": "Si to 1 Si and 2 Ti; H to 1 Ti (×2)"}, "after": {"eV_against_the_top_on_the_structures_mesh": -0.12, "parting_Si5–H7_Å": 2.59, "bonded": "Si to 1 Si and 2 Ti; H to 1 Ti; H to 2 Ti"}}, "at_the_top": {"bonds_to_the_slab_Å": {"Si5–Si(s)": [2.4], "Si5–Ti(s)": [2.49, 2.64], "H6–Ti(s)": [1.94], "H7–Ti(s)": [1.82]}, "own_bonds_Å": {"C1–H2": 1.1, "C1–H3": 1.1, "C1–H4": 1.1, "C1–Si5": 1.88, "Si5–H6": 1.62}, "bader_charge_e": -0.58, "bader_charges_e": {"C1": -0.7, "H2": 0.03, "H3": 0.03, "H4": 0.03, "Si5": 1.11, "H6": -0.65, "H7": -0.42}, "work_function_eV": {"clean": 4.59, "with_it": 4.14}, "d_band_centre_of_the_bonded_atoms_when_clean_eV": 1.05, "largest_move_of_a_slab_atom_Å": 0.2, "wavenumbers_cm-1": "578i 78 102 133 186 235 275 516 553 696 740 761 1224 1250 1397 1399 1443 1507 2945 3019 3039", "structure_Å": "C1 0.00 0.00 3.20; H2 0.36 -0.91 3.70; H3 -0.93 0.33 3.68; H4 0.75 0.80 3.30; Si5 -0.33 -0.33 1.37; H6 -1.20 -1.68 1.52; H7 0.40 1.43 0.75; Ti(s) -0.41 0.90 -0.79; Ti(s) -1.04 -2.22 -0.33; Si(s) 1.41 -1.31 0.04"}}, "run_times": ["a search for a fragment's poses with the learned potential PET-MAD (71 atoms): 215 s on 16 vCPUs (Intel Xeon).", "a search for a step's saddles with the learned potential PET-MAD (71 atoms): 493 s on 16 vCPUs (AMD EPYC).", "rev-vdW-DF2 search for a saddle and its ends in our DFT code, with the learned potential PET-MAD choosing the steps (71 atoms): 879 s on 16 vCPUs (Intel Xeon).", "rev-vdW-DF2 relaxation of a slab in our DFT code (64 atoms): 52 s on 16 vCPUs (Intel Xeon).", "rev-vdW-DF2 single point on a slab in our DFT code, with a search for lower electronic states, 3 runs (64 to 71 atoms): 60 to 404 s each on 16 vCPUs (AMD EPYC, Intel Xeon).", "r²SCAN+rVV10 single point on a slab in our DFT code, with a search for lower electronic states, 2 runs (64 to 71 atoms): 346 to 347 s each on 16 vCPUs (Intel Xeon).", "optB88-vdW single point on a slab in our DFT code, with a search for lower electronic states, 2 runs (64 to 71 atoms): 28 to 72 s each on 16 vCPUs (AMD EPYC, Intel Xeon).", "RPBE single point on a slab in our DFT code, with a search for lower electronic states, 2 runs (64 to 71 atoms): 29 to 32 s each on 16 vCPUs (AMD EPYC, Intel Xeon).", "searches for saddles and their ends with a learned potential, and not DFT (71 atoms): 16 s on one shared H100.", "rev-vdW-DF2 force constants of an adsorbate by finite differences in our DFT code, 2 runs (71 atoms): 290 to 462 s each on 16 vCPUs (Intel Xeon)."]}